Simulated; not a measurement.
{"fragment": "CHNC(CH3)NC", "formula": "C4H4N2", "face": "Co(0001)", "about": "Part of a network of reactions for the thermal atomic layer deposition of Co on itself. The slab was cut from the crystal at rev-vdW-DF2's lattice (a = 2.478, c = 4.003 Å), and is 6.0 Å thick, with its lowest 50% of atoms held. It's a magnet in rev-vdW-DF2, with up to 1.7 μB on an atom, and the learned potentials that proposed its structures take no spin. In rev-vdW-DF2's tests of this slab with Cl, CO and an adatom, a finer k-mesh than the energies' moved an energy of adsorption by up to 0.02 eV (1.2%), a wider cell (where the site was the same) by 0.01 eV (0.7%), and more held layers by 0.02 eV (0.9%), where the percentages are of those energies' mean size. r²SCAN+rVV10 makes the clean slab a stronger magnet than rev-vdW-DF2 does (1.80 μB an atom against 1.67), and can stand apart on it: counted from CH₄ and H₂, it puts a C atom 0.67 eV higher, against at most 0.13 on the pure metals without spin.", "method": "Plane-wave PAW DFT. rev-vdW-DF2 made the structures and vibrations, from starts that learned potentials proposed, and r²SCAN+rVV10, optB88-vdW and RPBE are single points on those structures. optB88-vdW is close kin to rev-vdW-DF2, so their agreement shows little, and RPBE has no dispersion, so it binds large fragments too weakly. A star marks what is adsorbed. Each fragment is alone in its cell on a clean face, where a film that grows is crowded and rough. Energies are electronic, with no zero-point energy unless they say so. The slab is Co64, with its lowest 32 atoms held, in a cell of 0.85 nm² by 25 Å, with a dipole correction. Its k-mesh is 2×2 shifted for structures and 3×3 shifted for energies, which are extrapolated from a Gaussian smearing of 0.2 eV. Each energy had a search for lower electronic states. rev-vdW-DF2's also tested for a magnet, and the other methods have spin only where it found one. Free molecules and solids were relaxed in rev-vdW-DF2 too, in cells and meshes of their own, and each method has one cutoff for them and the slab. Atoms count as bonded within 1.22 times the sum of their covalent radii plus 0.1 Å, and hollows of different stacking aren't told apart. Wavenumbers are with the slab held still, so by the reduced mass the stretch of a bond to one of its atoms is too low, by up to about half where that atom is much the lighter.", "search": "The learned potential PET-MAD relaxed 112 starts, which were made by docking it at random sites. It then tried 96 changes to the lowest. Another learned potential relaxed 144 more starts. DFT relaxed 5 of the proposed structures.", "known_errors": ["Against 9 binding energies of H, O and small molecules on Ru, Rh and Ir, derived from measurements, the mean absolute error was 0.33 eV (29% of the mean size) in rev-vdW-DF2, 0.49 (43%) in r²SCAN+rVV10, 0.33 (29%) in optB88-vdW and 0.29 (25%) in RPBE. In rev-vdW-DF2, all of them were too strong. RPBE's error is mostly that of NH₃ and two alkanes, which it binds too weakly or not at all. In rev-vdW-DF2, 7 differences between them of over 0.2 eV (0.61 on average) were 25% off, and 100% had the right sign. So rev-vdW-DF2 missed our pass mark (0.2 eV and 25%, with differences under 50% off and 85% right in sign). Trends between faces are barely tested. No measured case had a halogen, a precursor or a large ligand, or was on Mo or a compound.", "A random 75 early fragments were searched again, about three times as hard and from another seed. In rev-vdW-DF2 that found a state over 0.1 eV lower (3% of a mean formation energy) in 6 of them, by at most 0.8 eV. The larger ones among them had had about 50 to 65 starts on PET-MAD, where later ones have 112."], "first_starts_that_became_something_else_on_PET-MAD": {"CNC(CH3)NC* + H*": 11, "cyclo[C(CH3)NCCHN]*": 4}, "formation_energy_eV": {"reaction": "4 CH4(g) + 2 NH3(g) → CHNC(CH3)NC* + 9 H2(g)", "rev-vdW-DF2": 5.16, "r²SCAN+rVV10": 6.3, "optB88-vdW": 5.16, "RPBE": 7.21, "range": "2.05 eV, 34% of their mean size (1.14 eV without RPBE)", "signs": "agree"}, "in_rev-vdW-DF2": {"bonded": "C to 3 Co; N to 1 Co; C to 2 Co", "bonds_to_the_slab_Å": {"C1–Co(s)": [1.88, 1.88, 2.01], "N8–Co(s)": [1.88], "C9–Co(s)": [1.97, 1.97]}, "own_bonds_Å": {"C1–N2": 1.31, "N2–C3": 1.33, "C3–C4": 1.49, "C3–N8": 1.36, "N8–C9": 1.36}, "bader_charge_e": -0.94, "bader_charges_e": {"C1": 0.1, "N2": -1.16, "C3": 0.97, "C4": 0.04, "N8": -1.15, "C9": 0.12}, "work_function_eV": {"clean": 5.21, "with_it": 4.43}, "d_band_centre_of_the_bonded_atoms_when_clean_eV": -1.39, "moment_of_the_cell_μB": {"clean": 106.89, "with_it": 103.7}, "largest_move_of_a_slab_atom_Å": 0.1, "wavenumbers_cm-1": "69 115 124 196 243 250 300 326 388 419 493 569 607 664 676 833 964 1010 1165 1193 1215 1329 1361 1408 1425 1447 2941 2966 2986 3062", "poses_and_their_eV_above_it_on_the_structures_mesh": [["C to 3 Co; N to 1 Co; C to 2 Co", 0.0], ["C to 3 Co (×2); N to 3 Co", 0.01], ["C to 3 Co (×2); N to 2 Co", 0.08], ["C to 3 Co; N to 2 Co; C to 2 Co", 0.1]], "structure_Å": "C1 0.00 0.00 1.34; N2 0.27 0.15 2.62; C3 1.41 0.80 2.88; C4 1.90 1.09 4.25; H5 1.20 0.67 4.99; H6 1.98 2.18 4.42; H7 2.90 0.65 4.41; N8 2.10 1.20 1.77; C9 3.26 1.87 1.58; H10 3.83 2.20 2.46; Co(s) 0.13 -1.37 0.06; Co(s) -1.11 0.79 0.05; Co(s) 1.36 0.78 0.09; Co(s) 3.92 0.82 0.05; Co(s) 2.67 2.97 0.05"}, "doubts": ["Some of these results are doubtful; see the notes after them."], "notes_on_the_results": {"doubts": ["In DFT 1 of its 5 starts didn't stay whole, and the lowest of those became CNC(CH3)NC* + H*, so this minimum may be a high and short-lived one, whose energy is no guide to how strongly the face binds it."]}, "run_times": ["a search for a fragment's poses with the learned potential PET-MAD (74 atoms): 533 s on 16 vCPUs (AMD EPYC).", "relaxations with a learned potential, and not DFT (74 atoms): 25 s on one shared H100.", "rev-vdW-DF2 relaxation of a slab, 6 runs (64 to 74 atoms): 82 to 551 s each on 16 vCPUs (AMD EPYC, Intel Xeon).", "rev-vdW-DF2 single point on a slab, with a search for lower electronic states, 4 runs (64 to 74 atoms): 125 to 431 s each on 16 vCPUs (AMD EPYC, Intel Xeon).", "r²SCAN+rVV10 single point on a slab, with a search for lower electronic states, 2 runs (64 to 74 atoms): 301 to 398 s each on 16 vCPUs (AMD EPYC).", "optB88-vdW single point on a slab, with a search for lower electronic states, 2 runs (64 to 74 atoms): 136 to 217 s each on 16 vCPUs (AMD EPYC).", "RPBE single point on a slab, with a search for lower electronic states, 2 runs (64 to 74 atoms): 103 to 168 s each on 16 vCPUs (AMD EPYC).", "rev-vdW-DF2 force constants of an adsorbate by finite differences in the DFT code, 2 runs (74 atoms): 784 to 1,214 s each on 16 vCPUs (AMD EPYC, Intel Xeon)."]}